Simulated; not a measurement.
{"formula": "C11H11NO3S", "space_group": "P-1", "property": "band gap", "method": {"name": "HSE06, without phonons or spin–orbit coupling, but for the values that name the coupling", "program": "dft", "known_error": "In our tests on crystals of molecules or rare-gas atoms, HSE06's gap was 2 to 4.6 eV narrower than our G₀W₀'s and 3.8 narrower than one measured band gap, though 0.3 above one edge of absorption."}, "notes": ["HSE06's band edges were sought on its k-mesh, at points where the ground state's bands lie at or near their edges, and where its own levels pointed to a narrower gap. So a place that symmetry doesn't fix is usually taken from those bands, and is only rough.", "Coordinates of k are in the reciprocal axes of the conventional cell."], "values": {"band_gap_eV": 4.49, "gap_type": "indirect, but nearly direct", "valence_top_at": "Γ", "conduction_bottom_at": "near k = (−0.25, 0.21, 0.48)", "least_direct_gap_eV": 4.51, "least_direct_gap_at": "near k = (0.29, −0.08, 0.44)", "band_gap_with_spin_orbit_eV": 4.49}, "structure": {"cell": {"a": 7.151, "b": 7.211, "c": 10.277, "alpha": 84.33, "beta": 84.67, "gamma": 70.12}, "sites": [["C", "2i", 0.0445, 0.1792, 0.0911], ["C", "2i", 0.0559, 0.3042, 0.8277], ["C", "2i", 0.1243, 0.6335, 0.0984], ["C", "2i", 0.1286, 0.697, 0.9667], ["C", "2i", 0.1701, 0.0011, 0.3035], ["C", "2i", 0.1814, 0.7963, 0.7266], ["C", "2i", 0.1839, 0.2662, 0.4423], ["C", "2i", 0.2246, 0.1173, 0.0168], ["C", "2i", 0.2282, 0.181, 0.8847], ["C", "2i", 0.2995, 0.111, 0.346], ["C", "2i", 0.3129, 0.3783, 0.4753], ["H", "2i", 0.0631, 0.3515, 0.7247], ["H", "2i", 0.0513, 0.3691, 0.3976], ["H", "2i", 0.1002, 0.9426, 0.3889], ["H", "2i", 0.1396, 0.1928, 0.5316], ["H", "2i", 0.258, 0.5387, 0.1433], ["H", "2i", 0.259, 0.8765, 0.2471], ["H", "2i", 0.358, 0.0195, 0.0607], ["H", "2i", 0.3662, 0.135, 0.8241], ["H", "2i", 0.357, 0.1825, 0.2603], ["H", "2i", 0.4272, 0.0028, 0.3922], ["H", "2i", 0.4439, 0.5618, 0.4019], ["O", "2i", 0.2425, 0.8253, 0.6145], ["O", "2i", 0.3392, 0.5045, 0.3805], ["O", "2i", 0.3902, 0.3497, 0.5809], ["N", "2i", 0.0119, 0.1285, 0.2228], ["S", "2i", 0.3319, 0.6462, 0.853]], "relaxed_in": "r²SCAN+rVV10", "starting_structure": "a measured one from the Crystallography Open Database"}, "ground_state": {"method": "r²SCAN+rVV10", "program": "dft", "energy_above_hull_meV_per_atom": 155, "band_gap_eV": 3.72, "magnetic_order": "none"}, "notes_on_the_results": {"notes": ["Spin–orbit coupling doesn't change the gap in r²SCAN on this structure, and so is taken not to change HSE06's.", "The remaining notes are on the crystal's structure and ground state.", "Its volume ends 7% smaller than in the measured structure from which it began. The calculation leaves out thermal and zero-point expansion."]}, "run_times": {"this_property": ["HSE06 single point with band energies (54 atoms, 12 k-points, bands at 8 k-points): 21 s on 16 vCPUs (AMD EPYC).", "r²SCAN single point, 2 runs (54 atoms): 8 s (24 k-points) and 19 s (90 k-points) on 16 vCPUs (AMD EPYC).", "r²SCAN single point with band energies, 4 runs (54 atoms, 24 k-points): from 9 s (bands at 15 k-points) to 24 s (bands at 111 k-points) on 16 vCPUs (AMD EPYC), summing to 63 s.", "r²SCAN+SOC single point with band energies (54 atoms, 24 k-points, with a search for the band edges over many further k-points): 23 s on 16 vCPUs (AMD EPYC).", "Together these used 36 vCPU-minutes.", "Of these, the runs added for a study of the band edges with spin–orbit coupling (methods run: r²SCAN, r²SCAN+SOC) used 30 vCPU-minutes.", "A calculation may also rest on runs that weren't added for it."]}}